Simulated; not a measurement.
{"formula": "SiP2O7", "space_group": "Pa-3", "property": "the optical frequencies, with the atoms that move in each", "method": {"name": "lattice dynamics at Γ, starting from the crystal as relaxed in rVV10", "program": "VASP 6.6.1", "run_in": "rVV10", "as_run": ["VASP calculated the vibrations at Γ from displacements in rVV10, for the relaxed crystal."], "in_general": "The harmonic frequencies at the zone centre of the primitive cell are calculated in the ground state's own method and magnetic order, for a metal or an insulator. They leave out the longitudinal shift, anharmonicity and the rest of the zone, so they can't show that a crystal is stable. Against 15 or more crystals' measurements, r²SCAN's and HSE06's highest frequency was typically 2 or 3% off, more if soft. Our DFT code gives the force constants, or VASP the forces on displaced atoms, from which our own scripts take them. The scripts impose the crystal's symmetry and the acoustic sum rule, and find the modes.", "caveats": ["This is the small average cell, with straight P–O–P links. The real cubic crystal has a cell 27 times as large, in which most are bent."]}, "notes": ["VASP calculated the vibrations at Γ from displacements in rVV10, for the relaxed crystal."], "structure": {"cell": {"a": 7.713}, "sites": [["Si", "4a", 0, 0, 0], ["P", "8c", 0.3792, 0.3792, 0.3792], ["O", "4b", 0.5, 0.5, 0.5], ["O", "24d", 0.0615, 0.692, 0.3909]], "relaxed_in": "rVV10", "starting_structure": "a calculated one from the Materials Project"}, "values": {"lowest_optical_vibration_at_Γ_in_cm⁻¹": 85, "highest_vibration_at_Γ_without_the_longitudinal_shift_in_cm⁻¹": 1283}, "notes_on_the_results": {"notes": ["Optical vibrations at Γ in cm⁻¹, each with the element that has the largest share of its kinetic energy: 85 (×2, 85% O), 95 (×3, 100% O), 99 (78% O), 106 (×3, 86% O), 128 (×3, 92% O), 171 (66% O), 199 (×3, 70% O), 220 (×2, 85% O), 220 (×3, 94% O), 235 (90% O), 236 (×2, 63% O), 249 (×3, 78% O), 255 (×3, 89% O), 308 (×3, 57% O), 345 (×3, 51% O), 350 (×3, 84% O), 360 (×3, 90% O), 363 (97% O), 371 (×2, 61% O), 379 (×3, 89% O), 382 (×2, 92% O), 401 (48% O), 405 (×3, 86% O), 407 (×3, 51% O), 410 (×2, 90% O), 414 (×3, 80% O), 417 (×3, 70% O), 522 (×2, 58% O), 540 (×3, 68% O), 553 (×3, 52% O), 578 (49% Si), 596 (×3, 48% Si), 616 (×3, 41% Si), 629 (×2, 41% Si), 648 (×3, 40% O), 658 (78% P), 679 (×3, 71% P), 952 (82% O), 957 (×3, 79% O), 1071 (×2, 64% O), 1074 (×3, 62% O), 1124 (×3, 93% O), 1125 (×3, 88% O), 1128 (×3, 67% O), 1133 (×2, 64% O), 1135 (96% O), 1149 (×3, 67% O), 1188 (91% O), 1283 (×3, 70% O). In a polar crystal these are the transverse frequencies.", "Each element's frequency in cm⁻¹, if one of its atoms moved in every primitive cell, all in step, with the other atoms held, as a root mean square over sites and directions: Si 500, P 722 and O 639. The root mean square of all the frequencies at Γ, with the three acoustic ones as zero, is 644 cm⁻¹."]}, "run_times": {"this_calculation": ["VASP, rVV10 forces in one displaced cell for Γ phonons, 10 runs (40 atoms, 3×3×3 k-mesh): 5.6 to 7.3 min each on 16 vCPUs, summing to 63 min."]}}